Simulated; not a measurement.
{"material": "amorphous Si₆₁B₂₆Ba₇Ti₆ oxide", "family": "silicate glasses and oxynitrides", "design": {"base": "Si", "second": "B", "second_percent": 26, "third": "Ba", "third_percent": 7, "fourth": "Ti", "fourth_percent": 6, "nitrogen": 0}, "nominal_atomic_percent": {"B": 9.29, "Ba": 2.5, "O": 64.29, "Si": 21.79, "Ti": 2.14}, "method": "One cell of this glass, which learned potentials quenched from the melt and DFT then relaxed. One cell's values scatter about the glass's. Springs kept the hot anions from pairing. So fast a quench leaves more disorder than a real glass has, and the composition may really crystallise or unmix. VASP then calculated the cells in r²SCAN+rVV10 at one k-point, without spin. A cell counts as relaxed if no force is over 0.15 eV/Å. A learned potential proposes how the ions follow a strain or a field, and directions in which it slides are pinned. That can leave one cell's modulus a fifth too high. The moduli are Voigt's averages, an upper bound. Neighbours are counted within 1.32 times the cation's usual distance to its three nearest anions, and their means are over the cations. The mean bond length averages each kind of bond's median. The formation energy is from the elements' crystals and molecules, whose runs had their own cutoff and k-meshes, with no correction. The electrons' responses are plain r²SCAN's. The spectrum is of independent electrons on a finer mesh, with the empty bands raised by HSE06's shift. Tauc's line is fitted where α is 30,000 to 100,000 per cm, and no gap is given where it ends well below the cells' lowest transitions. The index is at 633 nm, from ε∞ in a finite field, with that spectrum's dispersion.", "check_against_measurements": {"summary": "Against measurements on dense films and bulk glasses of oxides and oxynitrides, this method's mean error, and its root-mean-square error in a change, were: density 1% low and 5% (45 cases); Young's modulus 18% low and 21% (29 cases); index 1% high and 3% (34 cases); dielectric constant κ 3% low and 37% (76 cases); Tauc gap 13% low and 23% (31 cases, and 1 with no value). Over amorphous materials of all sorts, they were 1% high and 2% for 50 bond lengths, and 1% high and 13% for 53 coordination numbers. No formation energy or thermal conductivity was compared.", "properties": {"density": {"bar": "met", "least_change_taken_as_resolved": "12%"}, "Young's modulus": {"bar": "missed, with an error in a change of 21% (23% among films), against a bar of 11% and 64% for predicting no change", "least_change_taken_as_resolved": "26%"}, "refractive index": {"bar": "missed, with an error in a change of 4.1% among films, against a bar of 3.5% and 19% for predicting no change", "least_change_taken_as_resolved": "7%"}, "dielectric constant κ": {"bar": "missed, with an error in a change of 37% (45% among films), against a bar of 15% and 90% for predicting no change", "least_change_taken_as_resolved": "57%"}, "Tauc gap": {"bar": "missed, with an error in a change of 23%, against a bar of 9% and 39% for predicting no change", "least_change_taken_as_resolved": "26%"}, "mean bond length": {"bar": "missed, with an error in a change of 2.7% among films, against a bar of 2% and 22% for predicting no change", "least_change_taken_as_resolved": "4%"}, "mean coordination number": {"bar": "missed, with an error in a change of 13% (15% among films), against a bar of 10% and 69% for predicting no change", "least_change_taken_as_resolved": "17%"}}}, "atoms_in_the_cell": {"B": 10, "Ba": 2, "O": 65, "Si": 22, "Ti": 2}, "density_g_per_cm3": 2.398, "youngs_modulus_gpa": 50.389, "mean_coordination": 3.972, "mean_bond_length_angstrom": 1.718, "formation_energy_ev_per_atom": -2.907, "static_dielectric_constant": 4.762, "refractive_index": 1.513, "tauc_gap_ev": 5.764, "bulk_modulus_gpa": 33.174, "shear_modulus_gpa": 20.207, "electronic_dielectric_constant": 2.259, "hse06_gap_between_levels_at_gamma_ev": 4.052, "failures": [], "structure_from_the_learned_potential": {"cubic_cell_side_angstrom": 11.429, "positions_angstrom": {"B": [[5.148, 0.632, 4.45], [8.755, 6.817, 0.199], [9.718, 6.991, 4.53], [7.791, 9.986, 4.774], [1.784, 9.465, 6.634], [5.487, 1.938, 6.5], [3.094, 1.764, 7.111], [1.422, 8.775, 1.674], [1.474, 2.534, 5.318], [5.38, 0.688, 10.567]], "Ba": [[7.522, 4.185, 5.133], [0.184, 6.927, 10.797]], "O": [[6.223, 6.197, 4.895], [11.338, 4.773, 2.43], [4.429, 1.465, 7.221], [6.999, 9.803, 0.792], [2.451, 5.128, 2.539], [4.122, 7.129, 3.153], [7.52, 6.432, 0.755], [7.663, 8.324, 7.513], [5.348, 7.87, 0.209], [1.788, 11.028, 9.899], [1.148, 9.36, 5.429], [9.849, 3.473, 5.171], [6.412, 8.15, 2.671], [4.356, 8.374, 5.567], [9.958, 1.038, 4.029], [4.204, 0.48, 9.902], [1.413, 3.453, 4.304], [8.858, 8.204, 11.15], [5.039, 0.784, 3.102], [5.118, 5.3, 0.435], [5.475, 0.622, 0.494], [1.498, 2.815, 1.758], [9.364, 11.264, 1.844], [6.375, 2.718, 7.193], [2.934, 10.144, 6.821], [7.631, 10.999, 3.823], [6.928, 9.453, 9.665], [9.881, 6.533, 1.154], [9.428, 1.209, 6.534], [1.165, 9.393, 0.475], [1.004, 9.305, 2.845], [3.015, 0.646, 1.447], [10.62, 7.955, 4.198], [5.696, 1.712, 5.167], [6.904, 9.054, 5.014], [2.32, 1.514, 8.202], [1.627, 7.07, 4.125], [8.85, 10.841, 10.727], [9.319, 6.003, 3.665], [6.707, 3.212, 0.702], [2.24, 2.043, 10.77], [4.559, 9.917, 1.734], [5.434, 9.883, 7.504], [9.139, 5.932, 10.437], [7.833, 3.831, 9.392], [10.443, 10.503, 7.616], [9.158, 6.933, 5.759], [5.127, 3.386, 10.042], [8.43, 5.856, 7.909], [4.717, 10.974, 5.112], [6.565, 6.164, 9.827], [11.226, 9.382, 9.849], [7.805, 10.969, 7.699], [1.161, 8.908, 7.736], [8.977, 10.116, 5.532], [1.957, 7.508, 1.568], [4.028, 3.03, 1.018], [9.065, 1.937, 0.313], [10.209, 7.828, 8.05], [11.162, 0.226, 11.391], [8.857, 4.142, 1.863], [6.493, 1.067, 9.842], [0.431, 1.767, 5.689], [7.874, 1.88, 2.658], [2.682, 2.38, 5.967]], "Si": [[2.675, 0.929, 9.672], [1.301, 4.032, 2.813], [8.124, 2.799, 1.345], [5.811, 8.889, 1.426], [11.081, 9.19, 8.229], [6.116, 6.477, 11.386], [0.613, 10.447, 10.8], [8.847, 7.295, 7.281], [0.741, 8.416, 4.201], [5.241, 3.716, 0.224], [4.53, 0.1, 1.728], [10.265, 1.979, 5.338], [2.657, 6.696, 2.898], [7.977, 5.454, 9.413], [8.712, 0.552, 3.143], [6.919, 9.652, 8.064], [4.428, 9.808, 6.22], [9.84, 5.349, 2.277], [9.584, 0.386, 0.35], [7.922, 9.525, 10.943], [9.154, 11.081, 6.809], [2.675, 2.144, 0.9]], "Ti": [[5.62, 7.673, 4.315], [6.482, 2.69, 9.06]]}}, "structure_relaxed_by_dft": {"cubic_cell_side_angstrom": 11.394, "positions_angstrom": {"B": [[5.114, 0.708, 4.445], [8.813, 6.794, 0.14], [9.656, 7.022, 4.479], [7.694, 10.026, 4.801], [1.722, 9.534, 6.524], [5.511, 2.076, 6.453], [3.097, 1.779, 7.086], [1.463, 8.627, 1.59], [1.371, 2.486, 5.366], [5.414, 0.649, 10.52]], "Ba": [[7.349, 4.229, 4.729], [0.296, 6.755, 10.599]], "O": [[6.169, 6.309, 5.183], [11.35, 4.738, 2.399], [4.462, 1.66, 7.232], [7.077, 9.693, 0.893], [2.498, 5.024, 2.674], [4.151, 7.01, 3.232], [7.59, 6.401, 0.754], [7.52, 8.293, 7.522], [5.384, 7.806, 0.298], [1.821, 10.918, 9.826], [1.194, 9.46, 5.266], [9.633, 3.518, 5.206], [6.456, 8.026, 2.776], [4.206, 8.457, 5.536], [9.926, 1.069, 4.11], [4.226, 0.447, 9.87], [1.274, 3.323, 4.289], [8.875, 8.17, 11.053], [5.039, 0.802, 3.089], [5.167, 5.246, 0.491], [5.522, 0.528, 0.483], [1.54, 2.765, 1.743], [9.425, 11.244, 1.884], [6.444, 2.837, 7.097], [2.843, 10.237, 6.818], [7.612, 10.996, 3.8], [6.85, 9.444, 9.707], [9.969, 6.511, 1.07], [9.246, 1.256, 6.586], [1.256, 9.189, 0.354], [0.979, 9.21, 2.709], [3.054, 0.569, 1.418], [10.579, 7.986, 4.214], [5.669, 1.815, 5.115], [6.731, 9.177, 5.078], [2.341, 1.492, 8.177], [1.61, 7.065, 4.113], [8.832, 10.803, 10.724], [9.325, 6.027, 3.585], [6.742, 3.16, 0.664], [2.241, 1.981, 10.731], [4.636, 9.836, 1.843], [5.312, 9.872, 7.548], [9.165, 5.909, 10.342], [7.839, 3.799, 9.379], [10.331, 10.532, 7.661], [8.991, 6.99, 5.655], [5.132, 3.401, 9.975], [8.348, 5.835, 7.832], [4.655, 11.072, 5.171], [6.569, 6.127, 9.822], [11.205, 9.267, 9.77], [7.681, 10.94, 7.724], [1.043, 8.899, 7.548], [8.876, 10.12, 5.571], [2.033, 7.37, 1.563], [4.068, 2.954, 0.982], [9.146, 1.912, 0.3], [10.08, 7.825, 7.939], [11.2, 0.107, 11.373], [8.877, 4.147, 1.808], [6.502, 1.086, 9.791], [0.291, 1.868, 5.882], [7.911, 1.895, 2.63], [2.626, 2.294, 5.914]], "Si": [[2.692, 0.868, 9.63], [1.306, 3.952, 2.824], [8.176, 2.781, 1.294], [5.878, 8.796, 1.527], [10.971, 9.163, 8.154], [6.161, 6.427, 11.391], [0.659, 10.301, 10.723], [8.704, 7.283, 7.198], [0.734, 8.426, 4.129], [5.273, 3.671, 0.197], [4.576, 0.048, 1.733], [10.108, 2.045, 5.427], [2.674, 6.613, 2.944], [7.973, 5.424, 9.349], [8.733, 0.571, 3.159], [6.801, 9.624, 8.097], [4.342, 9.872, 6.233], [9.874, 5.354, 2.216], [9.632, 0.346, 0.365], [7.915, 9.479, 10.937], [9.033, 11.086, 6.856], [2.707, 2.072, 0.888]], "Ti": [[5.553, 7.697, 4.418], [6.476, 2.697, 8.975]]}}, "run_times": ["melt and quench on the learned potential PET-MAD-S 1.6 (with VASP's single points, to correct its pressure), 6 runs (98 to 103 atoms): 6,328 to 7,019 s each on 4 vCPUs (AMD EPYC).", "r²SCAN+rVV10 relaxation in VASP, 6 runs (98 to 103 atoms): 583 to 1,561 s each on 16 vCPUs (AMD EPYC, Intel Xeon).", "r²SCAN response to a field in VASP, 4 runs (98 to 103 atoms): 1,439 to 1,794 s each on 16 vCPUs (AMD EPYC).", "r²SCAN response to a field in VASP (again, by damped steps, as the Born charges had missed their sum rule), 3 runs (98 to 103 atoms): 1,542 to 2,650 s each on 16 vCPUs (AMD EPYC, Intel Xeon).", "r²SCAN+rVV10 force constants in VASP, 4 runs (98 to 103 atoms): 673 to 883 s each on 16 vCPUs (AMD EPYC).", "r²SCAN+rVV10 elastic constants in VASP, 6 runs (98 to 103 atoms): 600 to 1,398 s each on 16 vCPUs (AMD EPYC, Intel Xeon).", "HSE06 levels in VASP, 4 runs (98 to 103 atoms): 199 to 258 s each on 16 vCPUs (AMD EPYC, Intel Xeon).", "r²SCAN optical spectrum in VASP, 4 runs (98 to 103 atoms): 370 to 864 s each on 16 vCPUs (AMD EPYC, Intel Xeon)."]}